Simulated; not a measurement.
{"material": "amorphous SiO₂/largely crystalline HfO₂ with an oxide layer of 75% Eu and 25% Ga", "family": "dipole layers between amorphous silica and largely crystalline hafnia", "design": {"dopant": "Ga", "codopant": "Eu", "share": 75}, "added_cations_1e14_per_cm2": {"Eu": 5.44, "Ga": 1.81}, "method": "Learned potentials made this structure. NEP89 quenched the two films, and PET-MAD relaxed them, and then, with every mass set to 25 u, melted the middle of the stack at 5000 K, held it at 3200 K for 4.5 ps, cooled it to 1400 K in 9 ps and then to 100 K, and relaxed it. r²SCAN in VASP at 420 eV (PAW, Γ point, dipole correction) then relaxed it for up to 12 steps, towards 0.12 eV/Å. Atoms tagged 0 stayed where the potentials put them, and those tagged 2 moved as one body. A threshold shift is the vacuum step of a blank, which is the same stack with a layer of HfO₂, less this stack's. The learned potential is poor for open 4f shells, so it melted Y in place of Eu, and only the DFT relaxation tells the two apart. There Eu is trivalent, with its 4f electrons held in the core, so their levels are left out of the gap. Our DFT code has no PAW file of Eu, Gd or Yb with 4f in the core, so VASP calculated these cells. The undoped ones are our DFT code's.", "check_against_measurements": "This method missed its check: for six elements, differences between mean shifts were 0.32 V off, where 0.25 was allowed and predicting no change gives 0.44. That supports a large change's direction, and not its size. The other quantities are unchecked. No measured shift was compared for Eu. No measured shift was compared for Ga.", "limits": "There is no silicon channel, gate metal or fixed charge, and the layer was put at the interface by hand. The potentials have no explicit long-range electrostatics. PET-MAD's energies favour large dipoles more than r²SCAN's do, so it probably exaggerates differences between layers. The slab's free faces can set its gap. The melt's height is fixed by an assumed volume for each oxide, which the added thickness mostly repeats.", "note": "This is one small glass. Its step scatters from glass to glass by 0.6 to 1.2 V, depending on the layer, so only the mean of many is a prediction. A state's shares are of its weight inside VASP's PAW spheres, and another division would give other shares.", "zero_of_the_shifts": "The blank only adds HfO₂ to HfO₂, which should shift nothing, yet its vacuum step lies 0.26 ± 0.05 V from that of the stack with no layer, for an unknown cause. So the zero of these shifts is unsure by about that much, and those from the blank were mostly more negative than the measured ones.", "threshold_shift_of_all_cells_V": {"mean": -0.338, "standard_error": 0.074, "cells": 128, "mean_from_the_stack_with_no_layer": -0.073}, "r2SCAN": {"vacuum_step_hafnia_less_silica_eV": -0.041, "slab_gap_eV": 3.982, "highest_filled_state_shares": {"O": 0.93, "Si": 0.0, "Hf": 0.05, "Eu": 0.02, "Ga": 0.0}, "lowest_empty_state_shares": {"O": 0.26, "Si": 0.04, "Hf": 0.49, "Eu": 0.18, "Ga": 0.03}, "threshold_shift_V": -1.736, "largest_force_left_eV_per_angstrom": 0.268, "dopants": {"Eu": {"effective_coordination_number": 5.11, "oxygen_bond_angstrom": 2.292, "share_of_its_oxygens_on_Si": 0.56, "share_of_its_oxygens_on_Hf": 0.48}, "Ga": {"effective_coordination_number": 3.89, "oxygen_bond_angstrom": 1.881, "share_of_its_oxygens_on_Si": 0.38, "share_of_its_oxygens_on_Hf": 0.38}}, "Si_O_Si_bridges": 39, "oxygens_on_one_Si": 18, "O_O_bonds": 0}, "structure_from_the_learned_potentials": {"cell_angstrom": [10.5, 10.5, 30.0], "elements": "O O Si O Si Si Si O O O O Si O O O O O O O Si O Si O Si O Si Si O O Si O Si O O O O O Si O O Si O Si Si O O Si O O O O Si Si O O O Si O Si O O O O O O O O Si O Si Si O O O O O Hf O O Hf Hf Hf O O Hf O O O O O Hf O O Hf Hf Hf Hf O O O O O Hf O Hf O O O Hf O O O O O O O Hf Hf Hf Hf Hf O Hf Hf O O O O O O Hf O O Hf O O O Hf O O Hf O O O O O Eu Eu Ga O Ga O Eu O O O O Eu Eu O O O O Eu", "tags": "10101110010010010110101010010010010000111011101000000100111001110110001011212111111121122221121212111121122121122222111111212111111121111221111111111111111111111111", "positions_angstrom": [[3.933, 1.382, 10.21], [4.858, 1.587, 7.889], [3.68, 7.735, 10.295], [4.294, 5.002, 6.968], [3.091, 5.192, 14.966], [2.808, 6.525, 12.554], [5.807, 0.687, 13.575], [9.667, 4.363, 6.372], [8.791, 8.791, 8.515], [2.691, 5.08, 13.307], [9.619, 6.216, 8.035], [8.195, 3.984, 6.993], [3.331, 6.303, 11.025], [8.882, 0.385, 5.421], [7.023, 5.058, 6.636], [7.978, 6.386, 15.212], [2.601, 3.229, 6.156], [8.778, 8.822, 14.505], [6.169, 3.555, 10.039], [2.325, 1.642, 6.257], [6.561, 3.216, 15.929], [7.65, 1.052, 6.266], [4.797, 9.821, 13.389], [9.894, 7.629, 8.772], [4.568, 1.683, 14.067], [5.708, 5.776, 7.224], [1.197, 8.036, 6.496], [3.974, 7.381, 13.301], [0.794, 8.129, 8.093], [0.125, 5.529, 6.941], [2.341, 8.645, 10.508], [8.999, 10.402, 8.521], [2.305, 1.253, 7.86], [6.904, 0.672, 14.737], [0.942, 1.291, 5.514], [7.701, 0.554, 7.818], [5.988, 5.991, 8.812], [3.509, 1.893, 8.767], [9.381, 0.886, 12.838], [6.644, 7.842, 13.218], [0.93, 8.249, 11.24], [0.524, 9.231, 5.643], [8.101, 7.442, 13.942], [5.188, 8.318, 12.762], [8.165, 4.8, 17.684], [8.339, 3.732, 8.589], [4.792, 8.898, 16.689], [3.242, 3.494, 8.776], [4.696, 9.592, 7.333], [5.389, 7.23, 6.563], [7.774, 2.646, 6.214], [4.857, 0.524, 6.631], [4.173, 8.086, 7.24], [8.038, 5.416, 10.677], [3.883, 7.493, 8.734], [3.593, 0.827, 5.648], [7.123, 4.727, 9.546], [4.951, 8.388, 11.123], [8.835, 5.101, 12.127], [1.544, 5.079, 7.601], [6.196, 0.616, 5.733], [2.471, 6.556, 15.444], [4.675, 4.957, 15.208], [10.328, 7.485, 10.322], [0.556, 6.672, 5.875], [8.991, 0.411, 10.082], [9.894, 6.362, 19.164], [10.387, 0.167, 6.001], [2.803, 8.039, 6.38], [2.924, 4.26, 7.371], [10.066, 0.584, 11.382], [10.269, 0.291, 7.611], [4.928, 2.813, 21.327], [8.416, 1.228, 21.72], [6.021, 4.581, 22.756], [3.116, 7.965, 20.072], [1.746, 6.328, 23.732], [4.928, 6.316, 21.1], [9.883, 3.903, 15.572], [1.253, 6.363, 20.088], [4.105, 6.263, 19.089], [3.421, 0.896, 18.052], [7.994, 4.053, 13.01], [7.539, 6.321, 20.201], [9.431, 1.079, 23.51], [10.343, 4.512, 11.954], [8.423, 8.062, 21.787], [6.019, 1.081, 22.763], [8.217, 2.829, 23.857], [3.076, 8.079, 23.694], [6.909, 6.333, 22.137], [0.363, 8.22, 20.389], [2.119, 6.588, 18.232], [1.746, 9.825, 23.736], [4.019, 8.112, 21.905], [6.91, 2.83, 22.138], [1.202, 2.682, 20.006], [8.215, 6.323, 23.853], [8.443, 4.521, 21.781], [7.726, 7.981, 17.896], [9.471, 9.85, 18.544], [7.561, 9.84, 20.236], [9.433, 4.579, 23.498], [0.398, 0.831, 20.347], [6.677, 3.217, 18.036], [3.072, 1.077, 23.684], [10.494, 2.821, 22.794], [9.76, 2.799, 19.228], [6.909, 9.831, 22.141], [7.254, 3.156, 19.995], [2.45, 6.33, 21.906], [8.215, 9.825, 23.863], [10.494, 6.326, 22.797], [10.493, 9.825, 22.806], [6.019, 8.081, 22.764], [0.706, 4.574, 24.57], [3.948, 4.521, 21.841], [4.035, 1.07, 21.884], [2.823, 0.132, 14.463], [8.932, 4.683, 19.774], [4.565, 2.942, 15.707], [9.594, 0.946, 15.608], [9.431, 8.079, 23.506], [8.739, 8.095, 19.619], [3.074, 4.581, 23.682], [6.398, 1.047, 12.149], [1.603, 1.658, 13.874], [2.515, 9.785, 21.886], [4.757, 2.463, 17.677], [0.452, 4.546, 20.499], [1.677, 7.861, 16.672], [4.962, 9.833, 21.343], [0.706, 1.079, 24.579], [8.82, 0.937, 19.603], [3.033, 4.794, 19.953], [10.452, 7.008, 16.483], [2.444, 2.836, 21.821], [1.745, 2.826, 23.73], [0.705, 8.073, 24.578], [3.059, 0.969, 20.012], [1.578, 9.712, 20.017], [7.625, 1.374, 17.956], [1.795, 2.344, 18.138], [3.445, 9.085, 15.782], [2.561, 3.796, 15.585], [0.232, 9.613, 11.733], [6.116, 1.497, 10.132], [6.541, 6.49, 16.888], [9.385, 5.532, 16.265], [1.394, 7.317, 12.497], [9.988, 10.228, 14.242], [2.998, 1.26, 16.067], [7.874, 9.945, 16.685], [1.153, 9.567, 14.78], [4.59, 7.513, 17.541], [5.487, 5.046, 18.27], [0.65, 1.66, 10.962], [1.382, 3.144, 12.248], [8.233, 2.586, 14.526], [6.146, 8.612, 15.879], [4.983, 10.184, 17.646], [2.063, 9.695, 18.051], [8.919, 6.613, 12.817], [0.863, 2.369, 16.102]]}, "structure_after_r2SCAN": {"cell_angstrom": [10.5, 10.5, 30.0], "elements": "O O Si O Si Si Si O O O O Si O O O O O O O Si O Si O Si O Si Si O O Si O Si O O O O O Si O O Si O Si Si O O Si O O O O Si Si O O O Si O Si O O O O O O O O Si O Si Si O O O O O Hf O O Hf Hf Hf O O Hf O O O O O Hf O O Hf Hf Hf Hf O O O O O Hf O Hf O O O Hf O O O O O O O Hf Hf Hf Hf Hf O Hf Hf O O O O O O Hf O O Hf O O O Hf O O Hf O O O O O Eu Eu Ga O Ga O Eu O O O O Eu Eu O O O O Eu", "tags": "10101110010010010110101010010010010000111011101000000100111001110110001011212111111121122221121212111121122121122222111111212111111121111221111111111111111111111111", "positions_angstrom": [[3.913, 1.333, 10.192], [4.858, 1.587, 7.889], [3.517, 7.785, 10.252], [4.294, 5.002, 6.968], [2.431, 5.193, 14.902], [2.606, 6.565, 12.498], [5.156, 0.773, 13.617], [9.667, 4.363, 6.372], [8.791, 8.791, 8.515], [2.425, 5.127, 13.204], [9.619, 6.216, 8.035], [8.195, 3.984, 6.993], [3.121, 6.364, 10.97], [8.882, 0.385, 5.421], [7.023, 5.058, 6.636], [7.388, 6.362, 15.138], [2.601, 3.229, 6.156], [8.254, 8.85, 14.6], [6.148, 3.524, 9.986], [2.325, 1.642, 6.257], [5.811, 3.254, 15.857], [7.65, 1.052, 6.266], [4.312, 9.859, 13.305], [9.894, 7.629, 8.772], [3.823, 1.702, 13.98], [5.708, 5.776, 7.224], [1.197, 8.036, 6.496], [3.765, 7.342, 13.311], [0.794, 8.129, 8.093], [0.125, 5.529, 6.941], [2.184, 8.707, 10.411], [8.999, 10.402, 8.521], [2.305, 1.253, 7.86], [6.122, 0.69, 14.88], [0.942, 1.291, 5.514], [7.701, 0.554, 7.818], [5.988, 5.991, 8.812], [3.509, 1.893, 8.767], [8.903, 0.738, 12.738], [6.335, 7.948, 13.147], [0.81, 8.35, 11.221], [0.524, 9.231, 5.643], [7.685, 7.467, 13.962], [4.869, 8.386, 12.762], [7.432, 4.743, 17.631], [8.339, 3.732, 8.589], [4.135, 8.847, 16.618], [3.242, 3.494, 8.776], [4.696, 9.592, 7.333], [5.389, 7.23, 6.563], [7.774, 2.646, 6.214], [4.857, 0.524, 6.631], [4.173, 8.086, 7.24], [7.972, 5.447, 10.656], [3.883, 7.493, 8.734], [3.593, 0.827, 5.648], [7.086, 4.726, 9.531], [4.727, 8.461, 11.118], [8.563, 5.179, 12.2], [1.544, 5.079, 7.601], [6.196, 0.616, 5.733], [1.734, 6.537, 15.297], [3.937, 4.971, 15.437], [10.241, 7.52, 10.334], [0.556, 6.672, 5.875], [8.874, 0.407, 10.066], [9.155, 6.326, 19.033], [10.387, 0.167, 6.001], [2.803, 8.039, 6.38], [2.924, 4.26, 7.371], [9.854, 0.621, 11.422], [10.269, 0.291, 7.611], [4.141, 2.8, 21.212], [7.629, 1.214, 21.602], [5.229, 4.569, 22.625], [2.326, 7.949, 19.965], [0.955, 6.315, 23.602], [4.159, 6.311, 20.98], [9.206, 3.898, 15.611], [0.511, 6.352, 19.953], [3.358, 6.23, 18.995], [2.755, 0.831, 18.004], [7.597, 4.152, 12.955], [6.806, 6.296, 20.105], [8.64, 1.066, 23.379], [10.074, 4.595, 12.201], [7.622, 8.061, 21.668], [5.228, 1.068, 22.632], [7.426, 2.816, 23.726], [2.284, 8.067, 23.563], [6.117, 6.321, 22.006], [-0.389, 8.194, 20.267], [1.4, 6.567, 18.111], [0.955, 9.812, 23.605], [3.231, 8.1, 21.792], [6.118, 2.818, 22.007], [0.462, 2.687, 19.934], [7.424, 6.311, 23.722], [7.654, 4.5, 21.668], [7.02, 7.893, 17.814], [8.752, 9.834, 18.492], [6.798, 9.83, 20.108], [8.642, 4.567, 23.367], [-0.333, 0.827, 20.244], [5.952, 3.196, 17.991], [2.28, 1.064, 23.553], [9.703, 2.809, 22.663], [9.043, 2.787, 19.124], [6.118, 9.818, 22.01], [6.507, 3.133, 19.919], [1.683, 6.315, 21.788], [7.423, 9.812, 23.732], [9.702, 6.314, 22.666], [9.702, 9.812, 22.675], [5.227, 8.068, 22.634], [-0.085, 4.562, 24.439], [3.173, 4.512, 21.731], [3.266, 1.051, 21.786], [2.184, 0.059, 14.464], [8.202, 4.67, 19.697], [3.846, 2.904, 15.694], [8.889, 0.97, 15.565], [8.64, 8.067, 23.375], [7.992, 8.069, 19.527], [2.282, 4.568, 23.551], [5.98, 1.337, 12.378], [0.836, 1.423, 13.916], [1.733, 9.765, 21.773], [4.062, 2.416, 17.622], [-0.302, 4.545, 20.411], [0.988, 7.887, 16.545], [4.182, 9.815, 21.229], [-0.086, 1.067, 24.448], [8.092, 0.924, 19.533], [2.258, 4.785, 19.847], [9.793, 7.008, 16.414], [1.673, 2.817, 21.704], [0.954, 2.814, 23.6], [-0.087, 8.061, 24.447], [2.334, 0.894, 19.925], [0.825, 9.69, 19.91], [6.925, 1.397, 17.897], [1.178, 2.356, 18.111], [2.813, 9.036, 15.686], [1.825, 3.703, 15.189], [0.165, 9.722, 11.719], [6.124, 1.443, 10.236], [5.78, 6.364, 16.738], [8.716, 5.536, 16.287], [1.251, 7.445, 12.49], [9.443, 10.254, 14.278], [2.375, 1.233, 16.024], [7.155, 9.91, 16.652], [0.518, 9.486, 14.936], [3.883, 7.492, 17.487], [4.736, 4.99, 18.252], [0.343, 1.811, 11.077], [1.096, 3.184, 12.55], [7.537, 2.619, 14.488], [5.444, 8.52, 15.755], [4.328, 10.145, 17.559], [1.359, 9.699, 17.941], [8.597, 6.701, 12.864], [0.143, 2.305, 16.144]]}, "run_times": ["melt and quench of 2 cells with the learned potential PET-MAD, 64 runs (164 atoms): 2,820 to 4,438 s each on 4 vCPUs (AMD EPYC, Intel Xeon).", "r²SCAN relaxation in VASP, 128 runs (164 atoms): 998 to 4,667 s each on 16 vCPUs (AMD EPYC, Intel Xeon).", "HSE06 single point in VASP, 4 runs (164 atoms): 1,735 to 1,908 s each on 16 vCPUs (AMD EPYC, Intel Xeon)."]}